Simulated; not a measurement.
{"formula": "TiFeIrAl", "space_group": "F-43m", "property": "large polarons", "method": {"name": "r²SCAN, by Fröhlich's model and Feynman's solution of it, from the band masses, the Born charges and the vibrations at Γ", "program": "dft", "known_error": "In our tests on six simple semiconductors and halides, the electrons' coupling lay within 20% of the value that follows from measurements in five (listed by Devreese, arXiv:cond-mat/0004497) and was half of it in CuCl (whose measured phonon we took from memory), and holes, edges of d or f bands and compounds of Pb, Bi or Po weren't tested."}, "notes": ["Spin–orbit coupling is left out. Where an edge is made of the levels of Ir, other than s levels, it can change that carrier's mass severalfold, and the other values change with the mass.", "Masses are in electron masses, at the polar phonons' energy from each band edge, and α is the Fröhlich coupling. The model leaves out short-range forces, which can trap a carrier whatever its α.", "The remaining notes are on the crystal's structure and ground state.", "In an intermetallic compound, boride, carbide or silicide of a transition metal, the gap in r²SCAN can be too wide as well as too narrow."], "caution": "Some of these results are doubtful; see the notes after them.", "values": {"electron_frohlich_coupling": 0.211, "electron_polaron_binding_meV": 9.2, "electron_polaron_mass_m_e": 0.78, "hole_frohlich_coupling": 0.149, "hole_polaron_binding_meV": 6.5, "hole_polaron_mass_m_e": 0.45, "mean_longitudinal_polar_phonon_meV": 44}, "structure": {"cell": {"a": 5.946}, "sites": [["Ti", "4a", 0, 0, 0], ["Fe", "4c", 0.25, 0.25, 0.25], ["Ir", "4d", 0.75, 0.75, 0.75], ["Al", "4b", 0.5, 0.5, 0.5]], "relaxed_in": "r²SCAN", "starting_structure": "a calculated one from the Open Quantum Materials Database"}, "ground_state": {"method": "r²SCAN", "program": "dft", "energy_above_hull_meV_per_atom": 0, "magnetic_order": "none"}, "notes_on_the_results": {"notes": ["ε∞ is 28.50 and ε₀ is 44.7, and 1/ε∞ − 1/ε₀, as a mean over directions, is 0.0127. The longitudinal polar modes that screen most lie at about 43 meV.", "Electrons, at X: the conductivity mass is 0.74, and α uses ⟨√m⟩² = 0.88. Summed over the polar modes, α is 0.21, and with a mean phonon of 44 meV the length √(ħ/2mω) is 10.0 Å. The polaron is bound by 9.2 meV, and its mass is 0.78. With the band's anisotropy, the coupling adds to the polaron's mass, to first order, as α = 0.31 would in a round band. By direction and band, the masses run from about 0.36 to 34 or more, so one mass stands for them only roughly. Many carriers would lie further from the edge than the band was followed, so the conductivity mass and the polaron's mass are rough. At 0.73 Å⁻¹ from this edge the band is still within 0.05 eV of it, so these carriers' values are rough.", "Holes, at Γ: the conductivity mass is 0.44, and α uses ⟨√m⟩² = 0.44, over 3 bands. Summed over the polar modes, α is 0.15, and with a mean phonon of 44 meV the length √(ħ/2mω) is 14.1 Å. The polaron is bound by 6.5 meV, and its mass is 0.45. By direction and band, the masses run from about 0.18 to 0.80 or more, so one mass stands for them only roughly.", "Each band within 0.12 eV of an edge is calculated out to 0.4 Å⁻¹ from it, and interpolated smoothly between the calculated directions. The conductivity mass is from the carriers' mean squared speed in those bands, by Boltzmann's weights. Their kT is set to two fifths of the phonons' energy, so that a parabolic band's current would be carried at that energy.", "For the coupling and the range of masses, a band is taken as a parabola in each direction, which understates α and the polaron's mass where it flattens further out. Where it doesn't reach the phonons' energy, the parabola is fitted where it comes nearest to that, and is rough. In the coupling, a split-off band counts by its Boltzmann factor at 300 K, or is left out if it's over 0.04 eV away and flat in some direction. A polaron's mass is the conductivity mass times the factor that Feynman's whole solution gives for the ellipsoid that best fits its band.", "With so narrow a calculated gap, ε∞ and a light band's mass can be far off, and the polarons' values with them."]}, "run_times": {"this_property": ["r²SCAN DFPT Γ-point phonons, permittivity and Born charges with their ground state (4 atoms, 9×9×9 k-mesh, 14×14×14 k-mesh for the density and further k-points of its own for the field's response): 46 s on 4 vCPUs (AMD EPYC).", "r²SCAN single point with band energies, 2 runs (4 atoms, 432 k-points): 7 s (bands at 56 k-points) and 8 s (bands at 49 k-points) on 4 vCPUs (AMD EPYC).", "r²SCAN single point with band energies (4 atoms, 432 k-points, bands at 169 k-points): 8 s on 4 vCPUs (Intel Xeon).", "Together these used 4.6 vCPU-minutes."]}}